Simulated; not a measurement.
{"material": "YSb on Ge(001)", "family": "metallic compounds on silicon and germanium", "design": {"semiconductor": "Ge", "face": "(001)", "contact": "YSb"}, "name": "YSb on Ge(001)", "semiconductor": "Ge", "semiconductor_face": "(001)", "contact": "YSb", "contact_structure": "rock salt", "contact_space_group": "Fm-3m", "spin": "none, so any magnetic order is left out", "terminating_element": null, "segregated_element": null, "method": "Periodic cells of alternating semiconductor and contact, each with two interfaces and its own orientation of the contact, which takes the strain. The learned potential PET-MAD chose each cell's endings and arrangement. Our DFT code then relaxed all but the semiconductor's middle in r²SCAN (PAW, 480 eV). A barrier joins r²SCAN's Fermi level to the bulk's HSE06 band edges through the electrostatic potential in that middle, with spin–orbit coupling in the valence edge. It and the interface energy are means of the cell's two interfaces. The interface energy is against the bulk semiconductor and the strained contact, whose strain energy is the learned potential's, at the chemical potentials given, which are in the middle of any range that is left free, and against the pure element for any added atoms. That with no reservoir has each cell at the potentials that favour it least, of those that the two crystals allow. A relaxation has settled once its forces are under 0.12 eV/Å and the next step promises under 0.03 eV, or once they are under 0.35 eV/Å and two steps have gained under 0.03 eV.", "check_against_measurements": {"summary": "This method failed its comparison with measurements on such contacts. Against published barriers of 12 compound contacts on Si and Ge, half of them sputtered nitrides and most with one reading, it was 0.30 eV off (root mean square). The difference between two contacts was 0.36 eV off, which is worse than the 0.26 eV of predicting none, and had the right sign in only 7 of 18 pairs that differ by 0.2 eV or more. Three of the nitrides, including the worst miss, had an amorphous layer at the interface, which the calculation lacks, but it fails without them too. SiGe and interface energies are unchecked. So these values are this method's, and aren't known to be a real contact's.", "properties": {}}, "known_limit": "In the comparison with measurements, six of the seven contacts on Ge whose electron barriers were calculated under 0.35 eV measure 0.49 to 0.60 eV. So a low calculated electron barrier on Ge, or a high one for holes, is probably not a real contact's.", "notes": ["with one cell, the barrier is that of the arrangement found, and another search could give a different one", "every interface is clean and at 0 K; the search lets the outer 3 to 4 Å of each crystal mix, which for a reactive metal can take up most or all of the contact, as that may be only 11 Å thick", "the search is short and can miss the lowest arrangement, and the barriers have no image lowering or band bending", "the k-mesh is shifted to leave out the zone's centre, so states at a band's very edge aren't sampled; a negative barrier means that the Fermi level lies in the band, and its size is rough", "VASP supplied the band edges' small steps from the k-mesh to the true extrema, and the spin–orbit shift"], "caution": "Some of these results are doubtful; see the notes after them.", "electron_barrier_eV": 0.28, "hole_barrier_eV": 0.37, "hse06_band_gap_eV": 0.65, "interface_energy_J_per_m2": 0.85, "interface_energy_with_no_reservoir_J_per_m2": 1.13, "values_are": "means over the cells", "cells_without_a_result": 0, "barrier_standard_error_eV": 0.18, "barrier_standard_error_is": "from the difference between a cell's two interfaces", "chemical_potentials_against_the_elements_eV": {"Ge": 0.0, "Y": -1.42, "Sb": -1.42}, "cells": [{"contact_face": "(100)", "contact_strains_percent": [2.2, 2.2], "area_angstrom2": 80.5, "formula": "Ge80Sb20Y22", "electron_barrier_eV": 0.28, "hole_barrier_eV": 0.37, "interface_energy_J_per_m2": 0.85, "rough_electron_barriers_at_the_semiconductors_upper_and_lower_faces_from_the_field_in_its_middle_eV": [0.1, 0.47], "k_mesh": [4, 4, 1], "largest_force_eV_per_angstrom": 0.058, "relaxation_settled": true, "thickest_mixed_layer_angstrom": 0.7, "contact_atoms": 42, "contact_atoms_over_3.6_angstrom_from_the_semiconductors": 25, "structure_from_the_learned_potential": {"lattice_angstrom": [[4.013, 8.027, 0.0], [-8.027, 4.013, 0.0], [4.076, 0.58, 39.014]], "species": ["Sb", "Sb", "Y", "Sb", "Y", "Y", "Y", "Sb", "Ge", "Ge", "Ge", "Ge", "Ge", "Y", "Ge", "Ge", "Ge", "Ge", "Ge", "Ge", "Ge", "Ge", "Ge", "Ge", "Ge", "Ge", "Ge", "Ge", "Ge", "Ge", "Ge", "Ge", "Ge", "Ge", "Ge", "Ge", "Ge", "Ge", "Ge", "Ge", "Ge", "Ge", "Ge", "Ge", "Ge", "Ge", "Ge", "Ge", "Ge", "Ge", "Ge", "Ge", "Ge", "Ge", "Ge", "Ge", "Ge", "Ge", "Ge", "Ge", "Ge", "Ge", "Ge", "Ge", "Ge", "Ge", "Ge", "Ge", "Ge", "Ge", "Ge", "Ge", "Ge", "Ge", "Ge", "Ge", "Ge", "Ge", "Ge", "Ge", "Ge", "Ge", "Ge", "Ge", "Y", "Ge", "Ge", "Ge", "Ge", "Ge", "Sb", "Sb", "Y", "Y", "Y", "Y", "Sb", "Sb", "Y", "Y", "Y", "Y", "Sb", "Sb", "Sb", "Sb", "Y", "Y", "Y", "Y", "Sb", "Sb", "Sb", "Sb", "Y", "Y", "Y", "Y", "Sb", "Sb", "Sb", "Sb"], "cartesian_positions_angstrom": [[-2.111, 2.581, -14.148], [-6.011, 4.538, -14.132], [-3.062, 5.574, -14.228], [-4.136, 8.518, -14.077], [-1.034, 9.647, -14.112], [3.087, 7.62, -14.044], [0.783, 3.418, -13.936], [-0.021, 6.664, -13.894], [0.098, 5.251, -11.533], [-3.976, 2.579, -11.472], [-0.02, 1.663, -11.44], [-4.014, 5.153, -11.447], [-3.986, 11.014, -11.33], [-3.969, 8.07, -11.086], [-1.915, 5.866, -10.106], [1.958, 6.121, -10.089], [-2.018, 2.058, -10.004], [-1.948, 10.235, -9.984], [-6.013, 5.882, -10.0], [-1.987, 8.018, -8.672], [-5.967, 8.043, -8.625], [1.928, 8.077, -8.573], [-1.956, 4.004, -8.504], [-6.011, 4.044, -8.373], [-3.978, 8.017, -7.16], [-0.042, 8.035, -7.134], [0.06, 4.009, -7.131], [3.941, 8.031, -7.101], [-3.958, 4.024, -7.055], [-0.004, 10.028, -5.675], [-4.004, 6.038, -5.674], [-4.015, 10.024, -5.696], [0.003, 2.01, -5.682], [0.002, 6.021, -5.698], [2.007, 6.02, -4.257], [-2.007, 2.007, -4.257], [-2.007, 6.02, -4.257], [-2.007, 10.033, -4.257], [-6.02, 6.02, -4.257], [2.007, 8.027, -2.838], [-2.007, 4.013, -2.838], [-2.007, 8.027, -2.838], [-6.02, 4.013, -2.838], [-6.02, 8.027, -2.838], [-4.013, 8.027, -1.419], [0.0, 0.0, -1.419], [0.0, 4.013, -1.419], [0.0, 8.027, -1.419], [-4.013, 4.013, -1.419], [-4.013, 10.033, 0.0], [0.0, 2.007, 0.0], [0.0, 6.02, 0.0], [0.0, 10.033, 0.0], [-4.013, 6.02, 0.0], [-2.007, 6.02, 1.419], [-2.007, 10.033, 1.419], [-6.02, 6.02, 1.419], [2.007, 6.02, 1.419], [-2.007, 2.007, 1.419], [-2.007, 8.027, 2.838], [-6.02, 4.013, 2.838], [-6.02, 8.027, 2.838], [2.007, 8.027, 2.838], [-2.007, 4.013, 2.838], [0.0, 4.013, 4.257], [0.0, 8.027, 4.257], [-4.013, 4.013, 4.257], [-4.013, 8.027, 4.257], [0.0, 0.0, 4.257], [0.09, 6.02, 5.676], [-0.057, 10.039, 5.699], [-4.0, 6.017, 5.658], [-4.049, 10.025, 5.722], [-0.046, 2.011, 5.673], [-1.937, 6.017, 7.007], [-6.042, 6.046, 7.02], [-2.055, 2.021, 7.136], [2.027, 5.979, 7.23], [-2.069, 10.035, 7.192], [-1.939, 4.14, 8.58], [-6.012, 7.906, 8.608], [-6.066, 4.185, 8.588], [-2.037, 7.871, 8.606], [2.03, 8.006, 8.675], [-4.07, 2.157, 9.386], [-3.957, 4.919, 10.046], [-4.032, 7.448, 10.033], [-0.024, 0.708, 10.024], [0.007, 3.664, 10.083], [0.015, 7.254, 10.078], [0.092, 9.097, 12.317], [-4.067, 11.119, 12.344], [0.927, 5.827, 12.516], [-0.844, 2.215, 12.6], [-3.007, 8.125, 12.681], [-5.0, 4.067, 12.724], [-2.066, 5.15, 12.671], [-5.909, 7.001, 12.71], [-5.999, 7.097, 15.721], [-2.004, 5.13, 15.694], [-4.024, 11.183, 15.632], [0.027, 9.089, 15.638], [-1.017, 2.106, 15.674], [-5.01, 4.058, 15.743], [1.025, 6.12, 15.6], [-2.997, 8.18, 15.728], [-5.004, 4.09, 18.803], [-0.993, 2.088, 18.764], [-3.0, 8.125, 18.816], [1.02, 6.114, 18.698], [-4.004, 11.13, 18.76], [0.009, 9.117, 18.734], [-6.011, 7.111, 18.772], [-1.997, 5.111, 18.767], [0.003, 9.113, 21.848], [-3.976, 11.09, 21.895], [-1.993, 5.108, 21.844], [-6.003, 7.115, 21.841], [-3.0, 8.122, 21.917], [1.029, 6.127, 21.753], [-5.01, 4.092, 21.878], [-0.992, 2.063, 21.841]]}, "structure_relaxed_in_r2scan": {"lattice_angstrom": [[4.013, 8.027, 0.0], [-8.027, 4.013, 0.0], [4.093, 0.62, 39.029]], "species": ["Sb", "Sb", "Y", "Sb", "Y", "Y", "Y", "Sb", "Ge", "Ge", "Ge", "Ge", "Ge", "Y", "Ge", "Ge", "Ge", "Ge", "Ge", "Ge", "Ge", "Ge", "Ge", "Ge", "Ge", "Ge", "Ge", "Ge", "Ge", "Ge", "Ge", "Ge", "Ge", "Ge", "Ge", "Ge", "Ge", "Ge", "Ge", "Ge", "Ge", "Ge", "Ge", "Ge", "Ge", "Ge", "Ge", "Ge", "Ge", "Ge", "Ge", "Ge", "Ge", "Ge", "Ge", "Ge", "Ge", "Ge", "Ge", "Ge", "Ge", "Ge", "Ge", "Ge", "Ge", "Ge", "Ge", "Ge", "Ge", "Ge", "Ge", "Ge", "Ge", "Ge", "Ge", "Ge", "Ge", "Ge", "Ge", "Ge", "Ge", "Ge", "Ge", "Ge", "Y", "Ge", "Ge", "Ge", "Ge", "Ge", "Sb", "Sb", "Y", "Y", "Y", "Y", "Sb", "Sb", "Y", "Y", "Y", "Y", "Sb", "Sb", "Sb", "Sb", "Y", "Y", "Y", "Y", "Sb", "Sb", "Sb", "Sb", "Y", "Y", "Y", "Y", "Sb", "Sb", "Sb", "Sb"], "cartesian_positions_angstrom": [[-2.106, 2.55, -14.153], [-6.061, 4.51, -14.149], [-3.123, 5.518, -14.207], [-4.122, 8.474, -14.08], [-1.046, 9.635, -14.097], [3.059, 7.563, -14.042], [0.776, 3.417, -13.91], [-0.051, 6.634, -13.887], [0.1, 5.273, -11.49], [-4.002, 2.6, -11.441], [0.002, 1.629, -11.419], [-3.989, 5.178, -11.395], [-3.994, 11.011, -11.314], [-4.001, 8.086, -11.089], [-1.92, 5.893, -10.053], [1.967, 6.136, -10.04], [-2.018, 2.066, -10.005], [-1.972, 10.209, -9.954], [-6.003, 5.887, -9.972], [-1.986, 8.022, -8.621], [-5.984, 8.047, -8.596], [1.938, 8.097, -8.557], [-1.963, 4.0, -8.493], [-6.016, 4.038, -8.37], [-3.993, 8.014, -7.145], [-0.018, 8.047, -7.111], [0.038, 4.005, -7.11], [3.947, 8.039, -7.095], [-3.964, 4.019, -7.052], [-0.002, 10.034, -5.665], [-4.005, 6.034, -5.672], [-4.015, 10.028, -5.698], [0.002, 2.007, -5.673], [0.002, 6.024, -5.696], [2.007, 6.02, -4.257], [-2.007, 2.007, -4.257], [-2.007, 6.02, -4.257], [-2.007, 10.033, -4.257], [-6.02, 6.02, -4.257], [2.007, 8.027, -2.838], [-2.007, 4.013, -2.838], [-2.007, 8.027, -2.838], [-6.02, 4.013, -2.838], [-6.02, 8.027, -2.838], [-4.013, 8.027, -1.419], [0.0, 0.0, -1.419], [0.0, 4.013, -1.419], [0.0, 8.027, -1.419], [-4.013, 4.013, -1.419], [-4.013, 10.033, 0.0], [0.0, 2.007, 0.0], [0.0, 6.02, 0.0], [0.0, 10.033, 0.0], [-4.013, 6.02, 0.0], [-2.007, 6.02, 1.419], [-2.007, 10.033, 1.419], [-6.02, 6.02, 1.419], [2.007, 6.02, 1.419], [-2.007, 2.007, 1.419], [-2.007, 8.027, 2.838], [-6.02, 4.013, 2.838], [-6.02, 8.027, 2.838], [2.007, 8.027, 2.838], [-2.007, 4.013, 2.838], [0.0, 4.013, 4.257], [0.0, 8.027, 4.257], [-4.013, 4.013, 4.257], [-4.013, 8.027, 4.257], [0.0, 0.0, 4.257], [0.076, 6.015, 5.667], [-0.035, 10.04, 5.689], [-4.002, 6.021, 5.651], [-4.066, 10.021, 5.709], [-0.031, 2.017, 5.665], [-1.943, 6.02, 6.999], [-6.038, 6.06, 7.015], [-2.042, 2.033, 7.128], [2.011, 5.978, 7.22], [-2.066, 10.038, 7.138], [-1.935, 4.152, 8.575], [-6.02, 7.914, 8.612], [-6.044, 4.173, 8.539], [-2.017, 7.9, 8.558], [2.041, 8.02, 8.639], [-4.078, 2.167, 9.381], [-3.965, 4.922, 10.012], [-3.998, 7.454, 9.988], [0.006, 0.669, 9.994], [-0.011, 3.588, 10.071], [0.047, 7.28, 10.042], [0.083, 9.115, 12.31], [-4.027, 11.098, 12.344], [0.94, 5.883, 12.54], [-0.834, 2.192, 12.582], [-3.019, 8.074, 12.672], [-4.971, 4.114, 12.722], [-2.027, 5.143, 12.664], [-5.931, 7.014, 12.702], [-6.006, 7.124, 15.731], [-1.992, 5.086, 15.706], [-4.004, 11.138, 15.669], [0.018, 9.108, 15.675], [-1.008, 2.085, 15.663], [-5.005, 4.065, 15.728], [1.029, 6.118, 15.614], [-2.991, 8.15, 15.713], [-5.002, 4.091, 18.812], [-0.99, 2.092, 18.775], [-3.006, 8.128, 18.825], [1.01, 6.12, 18.736], [-4.004, 11.133, 18.767], [0.011, 9.114, 18.743], [-6.009, 7.108, 18.769], [-1.997, 5.114, 18.765], [-0.01, 9.121, 21.859], [-3.995, 11.105, 21.899], [-2.003, 5.118, 21.842], [-6.011, 7.108, 21.846], [-3.005, 8.127, 21.919], [1.02, 6.121, 21.786], [-5.017, 4.092, 21.885], [-0.998, 2.078, 21.856]]}}], "notes_on_the_results": {"notes": ["at electron barriers under 0.28 eV the Fermi level is inside r²SCAN's own conduction band, whose electrons may hold the barrier up", "the search could add or remove atoms at the chemical potentials given, as if from a reservoir, and the interface energy includes what that gained; had the two crystals been their only source, with pure elements left over, the same cells would give 1.13 J/m², or less if those elements reacted in turn"]}, "run_times": ["structure search with the learned potential PET-MAD (122 atoms): 515 s on 16 vCPUs (AMD EPYC).", "r²SCAN relaxation in our DFT code (122 atoms): 104 s on 16 vCPUs (AMD EPYC).", "r²SCAN single point in our DFT code (122 atoms): 264 s on 60 vCPUs (AMD EPYC)."]}